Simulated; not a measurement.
{"formula": "LaFe4Sb12", "space_group": "Im-3", "property": "relaxed structure and ground state", "method": {"name": "BLYP", "program": "dft", "in_general": "The crystal is relaxed with density functional theory in a plane-wave PAW code, using BLYP, a GGA functional, with spin. DFT starts from a learned potential's guess (PET-MAD or PET-OMat) where that lies near the starting structure, and from the starting structure too where the guess goes far. A few collinear magnetic orders are tried wherever a moment survives, and the relaxation keeps the starting symmetry unless such an order lowers it. All this is at 0 K, for perfectly ordered crystals, without zero-point energy, spin–orbit coupling, a Hubbard U or long-range dispersion forces."}, "values": {"volume_Å3_per_atom": 24.51, "density_g_per_cm3": 7.27, "formation_energy_eV_per_atom": -0.062, "band_gap_eV": 0.0, "magnetic_order": "ferromagnetic", "net_spin_moment_μB_per_formula_unit": 0.99, "largest_atomic_spin_moment_μB": 0.38}, "structure": {"cell": {"a": 9.41}, "sites": [["La", "2a", 0, 0, 0], ["Fe", "8c", 0.25, 0.25, 0.25], ["Sb", "24g", 0, 0.1616, 0.3342]], "relaxed_in": "BLYP", "starting_structure": "a calculated one from the Materials Project", "before_relaxation": {"space_group": "Im-3", "cell": {"a": 9.139}, "sites": [["La", "2a", 0, 0, 0], ["Fe", "8c", 0.25, 0.25, 0.25], ["Sb", "24g", 0, 0.1626, 0.3357]]}}, "notes_on_the_results": {"notes": ["Relaxed LaFe₄Sb₁₂: space group Im-3, 17 atoms in the primitive cell, 24.51 Å³ per atom, 7.27 g/cm³", "Neighbours: La has 12 Sb at 3.49 Å [distorted icosahedron]. Fe has 6 Sb at 2.62 Å [octahedron, angles 85 to 95°]. Sb has 2 Fe at 2.62 Å (128° apart), 2 Sb at 3.04 and 3.12 Å and 1 La at 3.49 Å.", "Formation energy: −0.062 eV per atom, from double hcp La (space group P6_3/mmc), ferromagnetic bcc Fe (space group Im-3m) and rhombohedral Sb (space group R-3m).", "Magnetism: undecided, since the lowest states are too close to rank with confidence. One has opposed spins and no net moment, and the results here are for another, which is ferromagnetic, with a net moment of 0.99 μB per formula unit (μ₀M = 0.028 T). The moments within atomic spheres, whose radii are about 0.4 of each atom's shortest bond and so grow with it, are La −0.08, Fe 0.38 μB. DFT often gives a metal weak moments that the real one lacks, so these may not be real.", "This is the lowest state found from ten collinear starts. On the structure relaxed from parallel spins, rougher runs with fewer k-points give the states these energies in meV per Fe, by the share of Fe–Fe pairs that are opposed: parallel, 0; 1/3 at 4.70 Å (0.5 μB on Fe), +3.0; all at 4.70 Å (0.5 μB on Fe), +5.3; 2/3 at 4.70 Å (0.5 μB on Fe), +8.9. With each relaxed and with the full k-points, the best other state lies 2.5 meV per Fe higher. The list leaves out the state without moments, which lies at +14.0.", "Band gap (BLYP): none, so it is a metal. The density of states at the Fermi level, averaged over about 0.1 eV, is 0.57 per eV per atom. Its spin polarisation is 99%, in favour of the minority spin. It is on the verge of being a half-metal, and isn't counted as one: the majority spin has a gap of 0.44 eV, with the Fermi level within 0.05 eV of its lower edge."]}, "run_times": {"this_calculation": ["BLYP single point, 7 runs: from 9 s (17 atoms, 3×3×3 k-mesh, spin-polarised) to 28 s (17 atoms, 6×6×6 k-mesh, spin-polarised) on 4 vCPUs (AMD EPYC), summing to 2.1 min.", "BLYP single point, 6 runs (spin-polarised): from 9 s (17 atoms, 4×4×4 k-mesh, light settings) to 30 s (34 atoms, 108 k-points) on 16 vCPUs (AMD EPYC), summing to 1.8 min.", "BLYP relaxation, 2 runs (spin-polarised): 24 s (17 atoms, 5×5×5 k-mesh, 6 steps) and 48 s (34 atoms, 54 k-points, 8 steps) on 16 vCPUs.", "BLYP single point, 2 runs (17 atoms, 5×5×5 k-mesh, spin-polarised, light settings): 35 to 37 s each on 16 vCPUs (AMD EPYC).", "BLYP single point with band energies, 2 runs (17 atoms, 6×6×6 k-mesh, spin-polarised): 15 s (bands at 23 k-points) and 16 s (bands at 35 k-points) on 16 vCPUs (AMD EPYC).", "Together these used 84 vCPU-minutes."]}}